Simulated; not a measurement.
{"material": "amorphous Al₀.₈Nb₀.₂O₁.₇ on Si", "family": "amorphous insulators on silicon, germanium and other cubic channels", "design": {"channel": "Si", "host": "Al", "guest": "Nb", "share": 0.2, "nitrogen": 0}, "what": "one cell of amorphous Al₀.₈Nb₀.₂O₁.₇", "formula": "Al35Nb9O75", "method": "Quenched from the melt with the learned potential PET-MAD, which also gave the vibrations, and relaxed with its cell in r²SCAN (our DFT code). The gap with vibrations is from one snapshot, so its difference from the gap at rest is noisy. A gap is at Γ. It passes over one filled level for every 20 anions, and up to as many empty ones that are spread over fewer than ten atoms. Our DFT code is version 0.2.0, and VASP is version 6.6.1, in our patched build r10. PET-MAD gives forces in two ways, as the gradient of its energy and by a quicker direct prediction, which needn't agree with it. This cell was quenched with the gradient, and the glasses in the method's own check against measurements with the direct forces. The optical permittivity is from r²SCAN in VASP.", "check_against_measurements": {"summary": "This method failed its check, against internal photoemission from one group on 12 channels and photoemission from seven groups on silicon. Between channels, a change in the insulator's conduction edge over the channel's valence edge was 0.68 eV off (root mean square), where 0.5 was allowed and predicting no change gives 0.70. A change of insulator was 0.69 eV off for electrons, against 0.64, and 0.87 for holes, against 0.92. Without silica, both were about twice as far off as predicting no change. Against internal photoemission, the conduction edges of insulators other than silica lay 0.5 eV too low on silicon, on average, and 0.5 eV too high on germanium. Barriers for holes were 0.7 eV too high on average, and Al₂O₃'s and HfO₂'s on silicon 0.9 to 2.3 eV too high. Nine of the alloy channels weren't compared, SiGe among them. The channel's gap, which the barrier for electrons subtracts, is unchecked, as are the density, the permittivity and the bonds.", "properties": {}}, "caveats": ["By our own rule, a cell is partly crystallised if its cations' strongest Bragg peak is over half a perfect crystal's. Glassy ones have 0.15 to 0.4 of it, and some lie between.", "The hybrid's gaps of these glasses can miss those of real films by about 2 eV either way. Silica's is 9.9 eV against a measured 8.9 (Afanas'ev and Stesmans, 2000)."], "quench_ps": 14.1, "partly_crystallised": false, "density_g_cm3": 3.139, "optical_permittivity_zz": 2.905, "gap_ev": {"r2scan": 4.035, "hse06": 5.201, "dielectric_dependent_pbe0": 6.902, "dielectric_dependent_pbe0_with_vibrations": 6.656}, "cations": {"Al": {"anions_around": 4.314, "median_bond_angstrom": 1.788}, "Nb": {"anions_around": 5.0, "median_bond_angstrom": 1.914}}, "largest_force_left_ev_angstrom": 0.04, "structure_from_learned_potential": {"lattice_angstrom": [[11.683, 0.0, 0.0], [0.0, 11.683, 0.0], [0.0, 0.0, 11.683]], "sites_fractional": [["Al", 0.9156, 0.5909, 0.5312], ["O", 0.3529, 0.9211, 0.8918], ["Al", 0.3667, 0.6452, 0.139], ["O", 0.7864, 0.3604, 0.8125], ["O", 0.4145, 0.6747, 0.6169], ["O", 0.717, 0.1021, 0.6265], ["O", 0.4683, 0.6136, 0.242], ["Al", 0.5255, 0.7233, 0.3141], ["O", 0.22, 0.5206, 0.6884], ["Al", 0.4244, 0.9578, 0.2122], ["O", 0.5942, 0.292, 0.6933], ["O", 0.9795, 0.4471, 0.7258], ["O", 0.1096, 0.4481, 0.9227], ["O", 0.8891, 0.7505, 0.2442], ["Nb", 0.114, 0.8189, 0.5367], ["O", 0.8803, 0.54, 0.9251], ["O", 0.4396, 0.3446, 0.0224], ["O", 0.3078, 0.7763, 0.0703], ["O", 0.7208, 0.7197, 0.0105], ["O", 0.209, 0.2373, 0.0603], ["O", 0.7105, 0.1357, 0.3373], ["O", 0.9649, 0.0534, 0.6615], ["O", 0.804, 0.6531, 0.4462], ["O", 0.3413, 0.2961, 0.2524], ["O", 0.5342, 0.2789, 0.4552], ["Al", 0.1903, 0.1072, 0.1409], ["Nb", 0.2392, 0.2475, 0.3676], ["O", 0.7474, 0.2924, 0.0588], ["Al", 0.8531, 0.3634, 0.1386], ["Al", 0.0202, 0.5746, 0.9577], ["Nb", 0.1185, 0.0967, 0.6596], ["O", 0.3003, 0.2102, 0.4969], ["Al", 0.1356, 0.5528, 0.1983], ["O", 0.1504, 0.12, 0.2943], ["O", 0.5257, 0.7867, 0.8488], ["O", 0.2989, 0.0003, 0.1421], ["Al", 0.2562, 0.7761, 0.3041], ["Al", 0.9187, 0.612, 0.1961], ["O", 0.8204, 0.5175, 0.1338], ["O", 0.8525, 0.2597, 0.6184], ["O", 0.6579, 0.7656, 0.2473], ["Al", 0.1057, 0.501, 0.7786], ["Al", 0.9721, 0.3482, 0.6133], ["O", 0.9502, 0.3071, 0.0196], ["Al", 0.693, 0.6171, 0.5564], ["O", 0.912, 0.3335, 0.2668], ["O", 0.7515, 0.9721, 0.1776], ["O", 0.4666, 0.659, 0.014], ["Al", 0.8149, 0.0259, 0.319], ["O", 0.9282, 0.9576, 0.8921], ["Al", 0.0408, 0.0355, 0.3845], ["O", 0.957, 0.9995, 0.2542], ["O", 0.3614, 0.2167, 0.8258], ["O", 0.1413, 0.0743, 0.821], ["Al", 0.8579, 0.1134, 0.5705], ["Al", 0.1708, 0.7596, 0.8213], ["Al", 0.5282, 0.7716, 0.5784], ["Al", 0.5959, 0.3252, 0.054], ["Al", 0.7371, 0.5677, 0.9979], ["Al", 0.9967, 0.8562, 0.2607], ["O", 0.4013, 0.8296, 0.2947], ["O", 0.7019, 0.9144, 0.9456], ["Al", 0.0667, 0.9825, 0.9174], ["Al", 0.3116, 0.3579, 0.1162], ["Al", 0.7954, 0.9951, 0.854], ["O", 0.129, 0.011, 0.5145], ["O", 0.138, 0.8474, 0.9378], ["O", 0.3086, 0.6907, 0.832], ["O", 0.0234, 0.8726, 0.4085], ["O", 0.1065, 0.0163, 0.0588], ["O", 0.5931, 0.2631, 0.9081], ["O", 0.6286, 0.4883, 0.5419], ["O", 0.1308, 0.3585, 0.395], ["O", 0.1479, 0.8364, 0.6937], ["O", 0.6156, 0.4767, 0.026], ["O", 0.5775, 0.2875, 0.1983], ["O", 0.33, 0.5076, 0.0814], ["O", 0.585, 0.7122, 0.4523], ["O", 0.1422, 0.8404, 0.2173], ["Al", 0.3956, 0.7723, 0.9383], ["O", 0.952, 0.4461, 0.4973], ["Nb", 0.6726, 0.8649, 0.1025], ["Nb", 0.4799, 0.321, 0.8191], ["Nb", 0.3694, 0.0479, 0.7964], ["O", 0.8205, 0.5764, 0.6464], ["O", 0.6422, 0.7172, 0.665], ["Nb", 0.6736, 0.7646, 0.833], ["Nb", 0.5674, 0.1955, 0.3241], ["O", 0.2907, 0.0369, 0.6648], ["O", 0.5293, 0.9155, 0.5795], ["O", 0.0891, 0.2509, 0.6305], ["O", 0.7886, 0.1484, 0.8451], ["O", 0.2443, 0.6397, 0.2448], ["O", 0.0149, 0.5489, 0.2959], ["O", 0.0756, 0.6414, 0.8343], ["O", 0.4426, 0.4858, 0.8524], ["O", 0.5227, 0.0508, 0.7643], ["Al", 0.8275, 0.5062, 0.7812], ["Al", 0.6214, 0.9911, 0.6628], ["O", 0.1486, 0.413, 0.1512], ["O", 0.7268, 0.9085, 0.7431], ["Nb", 0.3682, 0.5648, 0.716], ["O", 0.4281, 0.4197, 0.6571], ["Al", 0.7369, 0.2365, 0.7202], ["O", 0.7044, 0.5976, 0.8401], ["Al", 0.4661, 0.5088, 0.0035], ["Al", 0.9966, 0.4098, 0.3573], ["Al", 0.7681, 0.7714, 0.3557], ["Al", 0.8233, 0.2709, 0.9303], ["O", 0.0299, 0.6851, 0.5488], ["O", 0.4697, 0.0718, 0.2949], ["O", 0.0381, 0.6222, 0.0963], ["O", 0.238, 0.776, 0.453], ["Al", 0.0973, 0.3388, 0.0293], ["O", 0.7822, 0.9073, 0.4038], ["O", 0.9133, 0.1015, 0.4338], ["Al", 0.2032, 0.8865, 0.077], ["Al", 0.5473, 0.3735, 0.5685], ["O", 0.522, 0.9094, 0.1078]]}, "structure_after_r2scan": {"lattice_angstrom": [[11.909, -0.008, -0.171], [-0.008, 11.34, 0.232], [-0.171, 0.232, 11.68]], "sites_fractional": [["Al", 0.9127, 0.5962, 0.5324], ["O", 0.3576, 0.9256, 0.8975], ["Al", 0.3666, 0.6353, 0.1435], ["O", 0.7904, 0.3612, 0.815], ["O", 0.4079, 0.6831, 0.6165], ["O", 0.7175, 0.1065, 0.6233], ["O", 0.4693, 0.5984, 0.2466], ["Al", 0.5274, 0.7122, 0.3132], ["O", 0.2215, 0.5179, 0.6944], ["Al", 0.4243, 0.9539, 0.2122], ["O", 0.5978, 0.2914, 0.7004], ["O", 0.9809, 0.4499, 0.7273], ["O", 0.1092, 0.4542, 0.9258], ["O", 0.8875, 0.7588, 0.2327], ["Nb", 0.1139, 0.825, 0.5321], ["O", 0.8839, 0.5504, 0.9221], ["O", 0.4515, 0.3369, 0.019], ["O", 0.3063, 0.7696, 0.07], ["O", 0.7161, 0.7196, 0.0087], ["O", 0.2143, 0.2401, 0.0593], ["O", 0.7058, 0.1364, 0.3454], ["O", 0.9559, 0.0427, 0.657], ["O", 0.8009, 0.6534, 0.442], ["O", 0.3455, 0.2874, 0.2506], ["O", 0.5305, 0.2767, 0.4606], ["Al", 0.1889, 0.1053, 0.1428], ["Nb", 0.2373, 0.2526, 0.3633], ["O", 0.7563, 0.2858, 0.0646], ["Al", 0.864, 0.357, 0.142], ["Al", 0.0222, 0.5844, 0.9541], ["Nb", 0.1068, 0.0889, 0.6649], ["O", 0.303, 0.2062, 0.4891], ["Al", 0.1308, 0.5537, 0.2009], ["O", 0.1475, 0.1223, 0.2914], ["O", 0.5189, 0.7807, 0.844], ["O", 0.2968, 0.9977, 0.1442], ["Al", 0.2566, 0.7687, 0.3058], ["Al", 0.9208, 0.6179, 0.188], ["O", 0.8278, 0.5151, 0.1296], ["O", 0.8534, 0.2628, 0.62], ["O", 0.6559, 0.7601, 0.2458], ["Al", 0.1057, 0.5059, 0.7791], ["Al", 0.9724, 0.3504, 0.6172], ["O", 0.9541, 0.3017, 0.0231], ["Al", 0.6916, 0.6203, 0.5535], ["O", 0.9168, 0.33, 0.2755], ["O", 0.7431, 0.9778, 0.174], ["O", 0.4682, 0.6591, 0.0223], ["Al", 0.8126, 0.0325, 0.3157], ["O", 0.9185, 0.9376, 0.9084], ["Al", 0.0347, 0.0427, 0.3807], ["O", 0.9503, 0.0112, 0.2479], ["O", 0.3729, 0.2184, 0.8285], ["O", 0.1147, 0.0781, 0.826], ["Al", 0.8541, 0.1161, 0.5655], ["Al", 0.1725, 0.7679, 0.8182], ["Al", 0.5248, 0.7728, 0.573], ["Al", 0.6075, 0.3186, 0.0576], ["Al", 0.742, 0.5657, 0.9967], ["Al", 0.9981, 0.865, 0.2496], ["O", 0.4011, 0.8192, 0.2943], ["O", 0.688, 0.921, 0.9418], ["Al", 0.0539, 0.9784, 0.9245], ["Al", 0.3286, 0.3432, 0.1088], ["Al", 0.7937, 0.9885, 0.8559], ["O", 0.1222, 0.0137, 0.5127], ["O", 0.1396, 0.8488, 0.9373], ["O", 0.3065, 0.6944, 0.832], ["O", 0.0249, 0.8757, 0.398], ["O", 0.1029, 0.0143, 0.0624], ["O", 0.6038, 0.2551, 0.9147], ["O", 0.6379, 0.4826, 0.5456], ["O", 0.1353, 0.3672, 0.3996], ["O", 0.145, 0.8513, 0.6906], ["O", 0.6211, 0.4747, 0.0269], ["O", 0.5797, 0.289, 0.2015], ["O", 0.3348, 0.4969, 0.079], ["O", 0.5795, 0.7049, 0.4547], ["O", 0.141, 0.834, 0.215], ["Al", 0.395, 0.7713, 0.9402], ["O", 0.953, 0.4508, 0.498], ["Nb", 0.6659, 0.8679, 0.0993], ["Nb", 0.4919, 0.3232, 0.8252], ["Nb", 0.3798, 0.0503, 0.7938], ["O", 0.8208, 0.5853, 0.6469], ["O", 0.6364, 0.7152, 0.6639], ["Nb", 0.6653, 0.7618, 0.8315], ["Nb", 0.564, 0.1951, 0.3304], ["O", 0.2795, 0.0458, 0.6766], ["O", 0.5321, 0.9212, 0.5671], ["O", 0.0844, 0.2479, 0.6283], ["O", 0.7951, 0.1447, 0.8462], ["O", 0.2476, 0.6291, 0.247], ["O", 0.0139, 0.5576, 0.2956], ["O", 0.0756, 0.6501, 0.8274], ["O", 0.4489, 0.4907, 0.8549], ["O", 0.5262, 0.0473, 0.7541], ["Al", 0.8295, 0.5109, 0.782], ["Al", 0.6232, 0.9923, 0.6548], ["O", 0.1326, 0.4116, 0.1589], ["O", 0.7264, 0.9056, 0.742], ["Nb", 0.3671, 0.5675, 0.7182], ["O", 0.4338, 0.4252, 0.6591], ["Al", 0.7417, 0.2383, 0.7201], ["O", 0.7033, 0.5929, 0.8403], ["Al", 0.473, 0.507, 0.0076], ["Al", 0.9995, 0.4137, 0.3617], ["Al", 0.7742, 0.7726, 0.3437], ["Al", 0.8269, 0.2658, 0.9349], ["O", 0.0268, 0.6903, 0.5514], ["O", 0.4744, 0.0657, 0.2952], ["O", 0.0384, 0.6312, 0.0928], ["O", 0.2335, 0.775, 0.4522], ["Al", 0.0982, 0.3416, 0.034], ["O", 0.7843, 0.9068, 0.3992], ["O", 0.9103, 0.1065, 0.4306], ["Al", 0.2039, 0.8821, 0.0768], ["Al", 0.5473, 0.3733, 0.5716], ["O", 0.5173, 0.9101, 0.107]]}, "run_times": ["r²SCAN and HSE06 on the channel's crystal in our DFT code (8 atoms): 26 s on 16 vCPUs (Intel Xeon).", "melt and quench of the insulator on the channel with PET-MAD, 10 runs (239 atoms): 558 to 2,643 s each on 16 vCPUs (AMD EPYC, Intel Xeon).", "r²SCAN relaxation of the stack in our DFT code, 10 runs (239 atoms): 148 to 268 s each on 16 vCPUs (Intel Xeon).", "melt, quench and vibrations of the glass with PET-MAD, on its energy's gradient, 6 runs (119 atoms): 3,544 to 3,651 s each on 4 vCPUs (AMD EPYC).", "r²SCAN relaxation of the glass in our DFT code, 6 runs (119 atoms): 102 to 471 s each on 16 vCPUs (AMD EPYC, Intel Xeon).", "levels of the glass in our DFT code, once with HSE06 and twice with dielectric-dependent PBE0, 6 runs (119 atoms): 171 to 263 s each on 16 vCPUs (AMD EPYC)."]}